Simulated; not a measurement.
{"formula": "Ti3PS3", "space_group": "I4_132", "property": "electric field gradients and quadrupole couplings", "method": {"name": "r²SCAN", "program": "dft", "known_error": "In our tests on 74 crystals, 83 quadrupole couplings of various elements lay typically 10% from the measured ones, and within 25% four times in five, though small ones can be far off."}, "notes": ["The gradients are for atoms at rest. Vzz is the tensor's principal value of largest size. A coupling is the size of eQVzz/h, for the isotope's tabulated quadrupole moment Q (Stone, IAEA, INDC(NDS)-0833, 2021)."], "caution": "Some of these results are doubtful; see the notes after them.", "structure": {"cell": {"a": 9.856}, "sites": [["Ti", "24g", 0.125, 0.1203, 0.3703], ["P", "8a", 0.125, 0.125, 0.125], ["S", "24h", 0.125, 0.3748, 0.8752]], "relaxed_in": "r²SCAN", "starting_structure": "a calculated one from the Alexandria database"}, "values": {"sites": {"Ti": {"Vzz_1e21_V_per_m2": -1.11, "asymmetry": 0.44, "Vzz_axis": "towards a neighbouring S", "isotope": "49Ti", "quadrupole_coupling_size_MHz": 6.66, "highest_NQR_line_MHz": 1.4}, "P": {"Vzz_1e21_V_per_m2": -0.08, "asymmetry": 0.0}, "S": {"Vzz_1e21_V_per_m2": 3.2, "asymmetry": 0.28, "isotope": "33S", "quadrupole_coupling_size_MHz": 5.37, "highest_NQR_line_MHz": 2.72}}}, "ground_state": {"method": "r²SCAN", "program": "dft", "energy_above_hull_meV_per_atom": 51, "magnetic_order": "none"}, "notes_on_the_results": {"notes": ["At P and S, a coarser mesh of k-points may change the gradient by up to a quarter, or by 0.04 × 10²¹ V/m² where it is small."]}, "run_times": {"this_property": ["r²SCAN single point with electric field gradients (28 atoms, 6×6×6 k-mesh): 19 s on 16 vCPUs (Intel Xeon).", "r²SCAN single point with electric field gradients (28 atoms, 5×5×5 k-mesh): 43 s on 4 vCPUs (Intel Xeon).", "Together these used 7.9 vCPU-minutes."]}}